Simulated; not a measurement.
{"formula": "Ca2Cu2Al", "space_group": "Immm", "property": "Bader charges", "method": {"name": "r²SCAN, with Bader's analysis of the density", "program": "our DFT code", "known_error": "In our tests on over 100 crystals, our DFT code's and VASP's mean charges of an element differed by 0.01 e in the median, and by about 0.3 e at most, in perchlorates, where our DFT code's match a calculation with all the electrons."}, "notes": ["A Bader charge is not an oxidation state: in a salt it's usually smaller, and in an alloy it also counts how the atoms share the space.", "Our own script averages the atoms' charges, and gives any maximum of the density on a bond between two like atoms of a non-metal or metalloid to those atoms.", "Electrons between the atoms, as in an electride, count as an atom's unless the density has a maximum there."], "structure": {"cell": {"a": 4.243, "b": 5.474, "c": 9.063}, "sites": [["Ca", "4i", 0, 0, 0.304], ["Cu", "4g", 0, 0.2545, 0], ["Al", "2b", 0, 0.5, 0.5]], "relaxed_in": "r²SCAN", "starting_structure": "a calculated one from the Open Quantum Materials Database"}, "values": {"mean_charges_e": {"Ca": 1.32, "Cu": -1.29, "Al": -0.04}, "mean_basin_volumes_Å3": {"Ca": 15.1, "Cu": 25.6, "Al": 23.9}}, "ground_state": {"method": "r²SCAN", "program": "our DFT code", "energy_above_hull_meV_per_atom": 0, "magnetic_order": "none"}, "run_times": {"this_property": ["Our DFT code, r²SCAN single point with Bader charges (5 atoms, 864 k-points): 14 s on 4 vCPUs (AMD EPYC)."]}}